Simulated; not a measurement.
{"formula": "MgRh3In2", "space_group": "Cmmm", "property": "relaxed structure and formation energy", "method": {"name": "r²SCAN", "program": "dft", "known_error": "On alloys and other crystals with few anions or none in our tests, it missed measured formation enthalpies by 0.05 eV per atom and volumes by 1.5% on average. Its competing phases and elements may have used any of our builds. Put on one zero, their energies agreed within 0.13 meV per atom in nine of ten, but about one magnetic run in fifty ended in another state."}, "notes": ["A learned potential took the relaxation's first steps, and DFT finished it. No distortion of lower symmetry was looked for, except any that an order of spins or orbitals brings, so the crystal may be unstable against one.", "The hull is built from a list of measured and predicted phases of these elements, in the same method. Most of those were relaxed by a learned potential and then loosely by DFT, which in a few left the potential's cell as it was.", "In our tests the cohesive energies of 22 transition metals missed by 0.4 eV per atom on average, and a compound carries its elements' errors in proportion.", "The states at the Fermi level are averaged over about 0.1 eV.", "A label such as Rh1 counts that element's sites, in the structure's order.", "The formation energy is relative to hcp Mg, fcc Rh and tetragonal In."], "values": {"formation_energy_eV_per_atom": -0.584, "energy_above_hull_meV_per_atom": 20, "cohesive_energy_eV_per_atom": 4.39, "band_gap_eV": 0.0, "states_at_fermi_level_per_eV_per_atom": 0.25, "unenhanced_sommerfeld_coefficient_mJ_per_K2_per_mol_of_atoms": 0.59, "density_g_per_cm3": 9.81, "volume_Å3_per_atom": 15.87, "magnetic_order": "none", "dimensions_of_bonding": 3, "is_polar": false, "nearest_neighbours_Å": {"Mg–Rh": 2.71, "Rh–In": 2.74}, "neighbours": {"Mg": "8 Rh (2 at 2.71, 4 at 2.74 and 2 at 2.76 Å), 2 Mg at 3.13 Å and 4 In (2 at 3.16 and 2 at 3.19 Å)", "Rh1": "6 In (4 at 2.74 and 2 at 2.75 Å), 2 Mg at 2.76 Å and 6 Rh (1 at 3.15 and 5 at 3.17 Å)", "Rh2": "3 Mg (1 at 2.71 and 2 at 2.74 Å), 5 In (2 at 2.74 and 3 at 2.75 Å) and 6 Rh (1 at 3.14 and 5 at 3.17 Å)", "In1": "8 Rh at 2.74 Å, 2 In at 3.16 Å and 4 Mg at 3.19 Å", "In2": "8 Rh (4 at 2.74 and 4 at 2.75 Å) and 6 In (2 at 3.16 and 4 at 3.17 Å)", "In3": "8 Rh (2 at 2.74 and 6 at 2.75 Å), 2 Mg at 3.16 Å and 4 In at 3.17 Å"}, "lowest_mixture_of_other_formulas": [{"formula": "MgRh4In3", "space_group": "I4/mmm", "share_of_atoms": 0.667, "formation_energy_eV_per_atom": -0.589, "structure_is_from": "Alexandria"}, {"formula": "MgRh2In", "space_group": "Fm-3m", "share_of_atoms": 0.333, "formation_energy_eV_per_atom": -0.602, "structure_is_from": "the Materials Project"}], "energy_above_that_mixture_meV_per_atom": 10}, "structure": {"cell": {"a": 4.485, "b": 13.451, "c": 6.315}, "sites": [["Mg", "4i", 0, 0.1687, 0], ["Rh", "4k", 0, 0, 0.2493], ["Rh", "8n", 0, 0.3332, 0.2487], ["In", "2b", 0.5, 0, 0], ["In", "2c", 0.5, 0, 0.5], ["In", "4j", 0, 0.1669, 0.5]], "relaxed_in": "r²SCAN", "before_relaxation": {"source": "a calculated one from the Alexandria database", "space_group": "Cmmm", "cell": {"a": 4.531, "b": 13.589, "c": 6.369}, "sites": [["Mg", "4i", 0, 0.1685, 0], ["Rh", "4k", 0, 0, 0.2489], ["Rh", "8n", 0, 0.333, 0.248], ["In", "2b", 0.5, 0, 0], ["In", "2c", 0.5, 0, 0.5], ["In", "4j", 0, 0.1669, 0.5]]}}, "notes_on_the_results": {"notes": ["The crystal lies 20 meV per atom above another structure of this formula, one built by analogy with a form of ScRh₃In₂, in space group P-3m1. That structure has a formation energy of −0.603 eV per atom and 15.9 Å³ per atom, and is listed with 6 atoms in its primitive cell. On its own mesh of k-points, that structure's gap is zero in r²SCAN.", "The relaxed crystal is itself among the listed phases, one from Alexandria.", "No lower state came from starting with parallel spins."]}, "run_times": {"relaxation_and_ground_state": ["The learned potential PET-MAD, first guess at the structure, which DFT may not use (12 atoms): 22 s on 4 vCPUs (AMD EPYC).", "r²SCAN single point, 4 runs (12 atoms): from 16 s (162 k-points, light settings) to 35 s (162 k-points, spin-polarised, light settings) on 4 vCPUs (Intel Xeon), summing to 1.8 min.", "r²SCAN single point (12 atoms, 480 k-points): 8 s on 16 vCPUs (AMD EPYC).", "r²SCAN relaxation (12 atoms, 192 k-points, 3 steps): 5 s on 16 vCPUs (AMD EPYC).", "r²SCAN single point with band energies (12 atoms, 216 k-points, bands at 214 k-points): 8 s on 16 vCPUs (AMD EPYC).", "Together these used 14 vCPU-minutes."]}}